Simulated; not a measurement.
{"formula": "WMoCo", "space_group": "Fddd", "property": "magnetic ground state among collinear orders", "method": {"name": "r²SCAN", "program": "dft", "known_error": "On metals of V to Ni other than oxides and halides in our tests, it told rightly whether a magnet has a net moment or is an antiferromagnet in 82 of 96, made strong magnets' net moments 14% too large on average, and gave moments to 13 of 22 that have no magnetic order. Its competing phases and elements may have used any of our builds. Put on one zero, their energies agreed within 0.13 meV per atom in nine of ten, but about one magnetic run in fifty ended in another state."}, "notes": ["The values leave out spin–orbit coupling.", "r²SCAN puts the magnetic metals Cr, Fe and Co too low in energy beside many of their compounds, so one that has been made can seem unstable, most of all where that element is among its competing phases."], "structure": {"origin_choice": 2, "cell": {"a": 4.852, "b": 8.286, "c": 16.6}, "sites": [["W", "16f", 0.125, 0.2965, 0.125], ["Mo", "16g", 0.125, 0.125, 0.5468], ["Co", "16g", 0.125, 0.125, 0.0014]], "relaxed_in": "r²SCAN", "starting_structure": "a calculated one from the Alexandria database"}, "values": {"magnetic_order": "none", "kind_of_order_is_decided_in_this_method": true, "net_moment_μB_per_formula_unit": 0.0}, "ground_state": {"method": "r²SCAN", "program": "dft", "energy_above_hull_meV_per_atom": 119}, "notes_on_the_results": {"notes": ["No lower state came from starting with parallel or opposed spins."]}}